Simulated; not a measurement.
{"formula": "BaPd2As2", "space_group": "P4/mmm", "property": "phonon-limited electrical resistivity", "method": {"name": "Harmonic phonons and their coupling to the electrons by linear response in r²SCAN, without spin–orbit coupling, and then the Boltzmann equation, whose result our own script scales to the converged plasma energy", "program": "dft", "known_error": "In our tests it gave 0.35 to 1.6 times the measured resistivities of 37 compounds, and typically 0.85 times."}, "notes": ["The mesh of phonons stands for a supercell 12 Å wide. The electrons' smearing of 0.4 eV, with which the phonons were calculated, can hide a weak charge-density wave. For the sums over the Fermi surface, the phonons and their coupling were interpolated onto a much denser mesh.", "The resistivity that is given without an axis is the inverse of the conductivity's mean over directions, the mean free path is a mean too, and the plasma energy a root mean square.", "In our tests on 20 superconductors, λ in r²SCAN was typically 1.5 times the value inferred from experiment."], "structure": {"cell": {"a": 4.376, "c": 5.822}, "sites": [["Ba", "1a", 0, 0, 0], ["Pd", "2e", 0, 0.5, 0.5], ["As", "2h", 0.5, 0.5, 0.2729]], "relaxed_in": "r²SCAN", "starting_structure": "a calculated one from the Materials Project"}, "values": {"resistivity_300K_microohm_cm": 27, "resistivity_by_axis_300K_microohm_cm": {"a": 23, "c": 48}, "resistivity_rise_300K_percent_per_K": 0.35, "resistivity_77K_microohm_cm": 5.6, "resistivity_of_8nm_wire_along_best_of_three_axes_300K_microohm_cm": 37, "current_weighted_mean_free_path_300K_nm": 8.9, "drude_lifetime_300K_fs": 9.9, "electronic_thermal_conductivity_by_wiedemann_franz_300K_W_per_m_K": 27, "plasma_energy_eV": 4.2, "plasma_energy_by_axis_eV": {"a": 4.7, "c": 3.2}, "root_mean_square_fermi_speed_1e6_m_per_s": 0.79, "states_of_both_spins_at_fermi_level_per_eV_per_atom": 0.24, "electron_phonon_coupling_lambda": 0.43, "transport_electron_phonon_coupling": 0.43, "phonon_energy_below_which_half_of_the_transport_coupling_lies_meV": 8.6, "phonon_energy_below_which_half_of_the_resistivity_at_77K_lies_meV": 7.7}, "ground_state": {"method": "r²SCAN", "program": "dft", "energy_above_hull_meV_per_atom": 0, "magnetic_order": "none"}, "notes_on_the_results": {"notes": ["In μΩ cm, the resistivity is 1207 times the transport coupling, λ_tr, over the square of the plasma energy in eV, times 0.98 for how fully 300 K excites the phonons, and times 0.99 for the rest: the current favours the states that scatter least, and the bands change within kT of the Fermi level. The rise with temperature and the value at 77 K are by Ziman's formula, which at 77 K lay 10 to 80% above the full Boltzmann equation in our tests.", "The wire is a square one along a, the best of three directions at right angles, whose walls scatter every electron diffusely. Wires in other directions may differ: in our two tests on cubic metals, they gave up to 7% more in NiAl, and about twice as much in ReO₃.", "The mean free path isn't scaled to the converged plasma energy, and its convergence with the mesh for the Fermi surface wasn't checked. With an eighth of the points on the mesh for the Fermi surface, the resistivity comes out 2% lower, and changes by up to 9% along single directions, and the wire's differs by under 1%. That is usually mostly the coarser mesh's own error, and no error bar. The full mesh's density of states is within 3% of the converged one. The phonons' own mesh wasn't refined. At q = (0.5, 0, 0), q = (0.5, 0, 0.5), q = (0.5, 0.5, 0) and q = (0.5, 0.5, 0.5) in the reciprocal axes of the cell that is given, where a distortion would double the primitive cell, the phonons are merely interpolated, so an instability there could be missed."]}, "run_times": {"this_property": ["r²SCAN single point, 2 runs (5 atoms): 6 s (96 k-points) and 12 s (768 k-points) on 4 vCPUs (AMD EPYC).", "r²SCAN relaxation (5 atoms, 360 k-points, 2 steps): 13 s on 4 vCPUs (AMD EPYC).", "r²SCAN DFPT electron–phonon coupling with its ground state, Boltzmann resistivity and Eliashberg equations (5 atoms, 486 k-points, 18-point q-mesh, 9,216-point fine k- and q-mesh): 3.8 min on 60 vCPUs (Intel Xeon).", "Together these used 3.8 vCPU-hours."]}}